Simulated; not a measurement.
{"series": "Permittivity and gap: anatase TiO₂ with n times 1 Sc for Ti and 1 V for Ti, in the lowest arrangement found, stress-free", "what_changes": "the share", "about": "These values are gathered from the members' own records, and the series may have further members that aren't given here. A pair of members is compared in the methods that have both. The methods disagree on it if two put it in opposite orders, each by more than any stated margin, and it's otherwise too close to tell if one is within that margin. Signs are counted likewise. A percentage is null where the mean size is within the margin. Agreement between methods doesn't show that they're right.", "quantities": [{"quantity": "1000 over the mean static permittivity", "methods_and_checks": [{"for": ["n = 0"], "about": "DFT in VASP at 0 K, in small ordered cells, from structures that the learned potential PET-MAD proposed. Each functional has its own relaxations. A ferroelectric cell's permittivity is that of one frozen domain. So a dopant or strain that makes it more polar can lower it here, and yet raise it at room temperature, by bringing the Curie point nearer. No such permittivity has a check against measurements. Of the checks against measurements that bear on such cells, r²SCAN+rVV10 passed 1 and missed 2, as the members' records say."}, {"for": ["n = 1 in 16 formula units, Ti₁₄ScVO₃₂", "n = 1 in 8 formula units, Ti₆ScVO₁₆"], "about": "DFT in VASP at 0 K, in small ordered cells, from structures that the learned potential PET-MAD proposed. Each functional has its own relaxations. A ferroelectric cell's permittivity is that of one frozen domain. So a dopant or strain that makes it more polar can lower it here, and yet raise it at room temperature, by bringing the Curie point nearer. No such permittivity has a check against measurements. Of the checks against measurements that bear on such cells, r²SCAN+rVV10 passed 1 and missed 3, as the members' records say. It missed the check of changes with doping and alloying. A doped cell is one arrangement in one shape of cell, either of which can decide the sign of a change."}], "members": [{"member": "n = 0", "r²SCAN+rVV10": 21.0, "PBEsol": 19.3, "LDA": 22.4}, {"member": "n = 1 in 16 formula units, Ti₁₄ScVO₃₂", "note": "By formal charges, its ions' shifts give a polarisation in µC/cm² of 4.5 in r²SCAN+rVV10, 4.6 in PBEsol and 4.4 in the LDA. Its own record lists a doubt.", "r²SCAN+rVV10": 21.3, "PBEsol": 19.2, "LDA": 22.9}, {"member": "n = 1 in 8 formula units, Ti₆ScVO₁₆", "note": "As the cell repeats, its added Sc and V atoms form endless sheets of sites under 4 Å apart.", "r²SCAN+rVV10": 20.4, "PBEsol": 19.1, "LDA": 22.8}], "agreement": {"margin": 0.4, "all methods": {"on_each_member's_sign": {"agree": 3, "disagree": 0}, "on_each_pair's_order": {"agree": 0, "disagree": 0, "too_close_to_tell": 3}}, "PBEsol against r²SCAN+rVV10": {"on_each_member's_sign": {"agree": 3, "disagree": 0}, "on_each_pair's_order": {"agree": 0, "disagree": 0, "too_close_to_tell": 3}, "mean_difference": -1.7, "mean_absolute_difference_as_percent_of_the_mean_size": 8.1, "mean_absolute_difference_in_changes_between_members_as_percent_of_their_mean_size": 88.9}, "LDA against r²SCAN+rVV10": {"on_each_member's_sign": {"agree": 3, "disagree": 0}, "on_each_pair's_order": {"agree": 0, "disagree": 0, "too_close_to_tell": 3}, "mean_difference": 1.8, "mean_absolute_difference_as_percent_of_the_mean_size": 8.6, "mean_absolute_difference_in_changes_between_members_as_percent_of_their_mean_size": 111.1}}}, {"quantity": "the permittivity between fields of ±1 MV/cm along the most polarisable axis", "methods_and_checks": [{"for": ["n = 0"], "about": "DFT in VASP at 0 K, in small ordered cells, from structures that the learned potential PET-MAD proposed. Each functional has its own relaxations. Of the checks against measurements that bear on such cells, r²SCAN+rVV10 passed none and missed 1, as the members' records say."}, {"for": ["n = 1 in 16 formula units, Ti₁₄ScVO₃₂", "n = 1 in 8 formula units, Ti₆ScVO₁₆"], "about": "DFT in VASP at 0 K, in small ordered cells, from structures that the learned potential PET-MAD proposed. Each functional has its own relaxations. Of the checks against measurements that bear on such cells, r²SCAN+rVV10 passed none and missed 1, as the members' records say. A doped cell is one arrangement in one shape of cell, either of which can decide the sign of a change."}], "members": [{"member": "n = 0", "r²SCAN+rVV10": 57.3, "PBEsol": 62.6, "LDA": 53.1}, {"member": "n = 1 in 16 formula units, Ti₁₄ScVO₃₂", "note": "Its own record lists a doubt.", "r²SCAN+rVV10": 58.1, "PBEsol": 63.9, "LDA": 54.2}, {"member": "n = 1 in 8 formula units, Ti₆ScVO₁₆", "note": "As the cell repeats, its added Sc and V atoms form endless sheets of sites under 4 Å apart.", "r²SCAN+rVV10": 57.8, "PBEsol": 61.2, "LDA": 50.7}], "agreement": {"margin": 1.6, "all methods": {"on_each_member's_sign": {"agree": 3, "disagree": 0}, "on_each_pair's_order": {"agree": 0, "disagree": 0, "too_close_to_tell": 3}}, "PBEsol against r²SCAN+rVV10": {"on_each_member's_sign": {"agree": 3, "disagree": 0}, "on_each_pair's_order": {"agree": 0, "disagree": 0, "too_close_to_tell": 3}, "mean_difference": 4.83, "mean_absolute_difference_as_percent_of_the_mean_size": 8.4, "mean_absolute_difference_in_changes_between_members_as_percent_of_their_mean_size": null}, "LDA against r²SCAN+rVV10": {"on_each_member's_sign": {"agree": 3, "disagree": 0}, "on_each_pair's_order": {"agree": 0, "disagree": 0, "too_close_to_tell": 3}, "mean_difference": -5.07, "mean_absolute_difference_as_percent_of_the_mean_size": 8.8, "mean_absolute_difference_in_changes_between_members_as_percent_of_their_mean_size": null}}}, {"quantity": "the gap, in eV", "methods_and_checks": [{"for": ["n = 0"], "about": "DFT in VASP at 0 K, in small ordered cells, from structures that the learned potential PET-MAD proposed. Each functional has its own relaxations, but for the hybrids and any G₀W₀, which are on the r²SCAN+rVV10 structures. Of the checks against measurements that bear on such cells, HSE06 passed 1 and missed none, as the members' records say."}, {"for": ["n = 1 in 16 formula units, Ti₁₄ScVO₃₂", "n = 1 in 8 formula units, Ti₆ScVO₁₆"], "about": "DFT in VASP at 0 K, in small ordered cells, from structures that the learned potential PET-MAD proposed. Each functional has its own relaxations, but for the hybrids and any G₀W₀, which are on the r²SCAN+rVV10 structures. Of the checks against measurements that bear on such cells, HSE06 passed 1 and missed none, as the members' records say. A doped cell is one arrangement in one shape of cell, either of which can decide the sign of a change."}], "members": [{"member": "n = 0", "r²SCAN+rVV10": 2.55, "PBEsol": 2.14, "LDA": 2.11, "HSE06": 3.69, "dielectric-dependent hybrid": 3.5, "G₀W₀": 3.91}, {"member": "n = 1 in 16 formula units, Ti₁₄ScVO₃₂", "note": "Its own record lists a doubt.", "r²SCAN+rVV10": 2.32, "PBEsol": 2.02, "LDA": 1.95, "HSE06": 3.44, "dielectric-dependent hybrid": 3.33}, {"member": "n = 1 in 8 formula units, Ti₆ScVO₁₆", "note": "As the cell repeats, its added Sc and V atoms form endless sheets of sites under 4 Å apart.", "r²SCAN+rVV10": 2.16, "PBEsol": 1.87, "LDA": 1.85, "HSE06": 3.28, "dielectric-dependent hybrid": 3.12}], "agreement": {"margin": 0.02, "all methods": {"on_each_member's_sign": {"agree": 3, "disagree": 0}, "on_each_pair's_order": {"agree": 3, "disagree": 0}}, "PBEsol against r²SCAN+rVV10": {"on_each_member's_sign": {"agree": 3, "disagree": 0}, "on_each_pair's_order": {"agree": 3, "disagree": 0}, "mean_difference": -0.333, "mean_absolute_difference_as_percent_of_the_mean_size": 14.2, "mean_absolute_difference_in_changes_between_members_as_percent_of_their_mean_size": 30.8}, "LDA against r²SCAN+rVV10": {"on_each_member's_sign": {"agree": 3, "disagree": 0}, "on_each_pair's_order": {"agree": 3, "disagree": 0}, "mean_difference": -0.373, "mean_absolute_difference_as_percent_of_the_mean_size": 15.9, "mean_absolute_difference_in_changes_between_members_as_percent_of_their_mean_size": 33.3}, "HSE06 against r²SCAN+rVV10": {"on_each_member's_sign": {"agree": 3, "disagree": 0}, "on_each_pair's_order": {"agree": 3, "disagree": 0}, "mean_difference": 1.13, "mean_absolute_difference_as_percent_of_the_mean_size": 48.1, "mean_absolute_difference_in_changes_between_members_as_percent_of_their_mean_size": 5.1}, "dielectric-dependent hybrid against r²SCAN+rVV10": {"on_each_member's_sign": {"agree": 3, "disagree": 0}, "on_each_pair's_order": {"agree": 3, "disagree": 0}, "mean_difference": 0.973, "mean_absolute_difference_as_percent_of_the_mean_size": 41.5, "mean_absolute_difference_in_changes_between_members_as_percent_of_their_mean_size": 15.4}}}]}